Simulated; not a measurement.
{"formula": "Ag3CoF6", "space_group": "P2_1/c", "property": "dielectric response", "method": {"name": "r²SCAN+U (U = 2.3 eV on Co) finite displacements for the vibrations and the Born charges, by forces and Berry phases, and HSE06 perturbation theory for the electronic permittivity, at 0 K, in its magnetic order", "program": "dft", "known_error": "In our tests of this method on magnetic insulators in which HSE06 gave a value, most of them with a U, the electronic permittivity was typically 5% from the measured one (12 crystals, whose mean errors reached 10%), and the static one typically 7% (15, many measured at room temperature, whose mean errors reached 21%)."}, "notes": ["Perturbation theory here doesn't take r²SCAN with spin, so the electronic permittivity is HSE06's, on the same structure.", "The indices and the reflectance, at normal incidence, hold well below the gap and above the vibrations, and the polarisability is by Clausius and Mossotti's relation. A single permittivity is a mean over directions, and the single index and the reflectance follow from the mean electronic permittivity. The principal indices are listed lowest first, and the birefringence is their spread.", "Tensors have x along a and y in the plane of a and b, and a Born tensor is that of the atom at its site's listed position, with a row for each direction of the field. An element's sites are numbered in the structure's order.", "The listed frequencies are harmonic, at Γ and transverse, with each degenerate set given once. Stability away from Γ wasn't calculated.", "The remaining notes are on the crystal's structure and ground state.", "In our tests on five chlorides and bromides, the gap in r²SCAN with a U was up to 1.5 eV too narrow. We have tested no fluoride, whose gap may be several eV too narrow.", "r²SCAN+U can choose the wrong magnetic order, or give one to a crystal that really has none."], "caution": "Some of these results are doubtful; see the notes after them.", "values": {"static_permittivity": 9.03, "electronic_permittivity": 3.13, "ionic_permittivity": 5.91, "refractive_index": 1.77, "principal_refractive_indices": [1.738, 1.766, 1.8], "birefringence": 0.061, "reflectance_below_the_gap": 0.077, "electronic_polarisability_Å3_per_formula_unit": 13.5, "static_permittivity_tensor": [[8.11, 0, 0.23], [0, 9.02, 0], [0.23, 0, 9.96]], "electronic_permittivity_tensor": [[3.07, 0, 0.05], [0, 3.24, 0], [0.05, 0, 3.07]], "born_charges_e": [{"site": "Ag1", "mean": 1.34, "tensor": [[1.26, 0.1, 0.14], [0.06, 1.4, 0.11], [0.09, 0.05, 1.37]]}, {"site": "Ag2", "mean": 1.37, "tensor": [[1.42, 0.05, 0.03], [0.06, 1.39, 0.13], [0.01, 0.12, 1.31]]}, {"site": "Co", "mean": 3.59, "tensor": [[3.38, 0.3, 0.28], [0.21, 3.92, -0.15], [0.14, 0.15, 3.46]]}, {"site": "F1", "mean": -1.28, "tensor": [[-1.49, 0.35, -0.09], [0.34, -1.31, 0.18], [-0.09, 0.06, -1.06]]}, {"site": "F2", "mean": -1.31, "tensor": [[-1.16, -0.52, -0.25], [-0.48, -1.81, -0.24], [-0.24, -0.34, -0.95]]}, {"site": "F3", "mean": -1.24, "tensor": [[-1.09, 0.09, 0.1], [0.11, -0.93, 0.17], [0.21, 0.08, -1.71]]}], "infrared_active_frequencies_cm-1": [23, 53, 54, 59, 62, 67, 72, 79, 85, 115, 117, 126, 136, 147, 151, 167, 173, 184, 199, 213, 226, 251, 262, 270, 279, 293, 293, 417, 419, 435, 445, 479, 488], "permittivity_that_each_adds": [0.11, 0.22, 0.11, 0.25, 0.06, 0.03, 0.0, 0.28, 0.03, 0.8, 0.41, 0.93, 0.22, 0.24, 0.14, 0.1, 0.05, 0.0, 0.01, 0.0, 0.04, 0.35, 0.19, 0.18, 0.0, 0.13, 0.0, 0.21, 0.18, 0.28, 0.03, 0.11, 0.17], "other_optical_frequencies_cm-1": [47, 57, 67, 74, 83, 89, 97, 101, 109, 112, 136, 160, 208, 229, 242, 248, 250, 277, 334, 347, 348, 387, 473, 479], "highest_polar_longitudinal_frequency_cm-1": 552}, "structure": {"cell": {"a": 5.738, "b": 6.019, "c": 9.351, "beta": 122.15}, "sites": [["Ag", "2a", 0, 0, 0], ["Ag", "4e", 0.2105, 0.0744, 0.7453], ["Co", "2d", 0.5, 0, 0.5], ["F", "4e", 0.1661, 0.1605, 0.4464], ["F", "4e", 0.2959, 0.7355, 0.436], ["F", "4e", 0.4027, 0.0499, 0.2685]], "relaxed_in": "r²SCAN+U (U = 2.3 eV on Co)", "starting_structure": "a calculated one from the Alexandria database"}, "ground_state": {"method": "r²SCAN+U", "program": "dft", "energy_above_hull_meV_per_atom": 0, "magnetic_order": "antiferromagnetic"}, "notes_on_the_results": {"notes": ["Of the 5.91 that the ions add to the mean permittivity, 0.93 comes from the vibration at 126 cm⁻¹ (kinetic energy 61% F, 28% Ag and 11% Co) and 0.80 from that at 115 cm⁻¹ (49% Ag and 44% F). The lowest vibration that adds 0.1 or more is at 23 cm⁻¹ (67% Ag, 21% F and 12% Co), and adds 0.11. The polar vibrations' mean frequency, weighted by what each adds and taken over inverse squares, is 93 cm⁻¹.", "The lowest optical vibration's kinetic energy is 67% Ag, 21% F and 12% Co, and the highest one's 67% F and 33% Co.", "Where the gap without exact exchange is narrow or closed, as it is here, HSE06's electronic permittivity can be far off.", "The structure's symmetry forbids piezoelectricity.", "For comparison, the crystal was relaxed again and calculated wholly in PBEsol, with a U of 3.32 eV on Co. Its volume there is 1.7% smaller. Its gap on the k-mesh is then 0.71 eV. That gives a mean electronic permittivity of 5.65 and a static one of 13.0, with the lowest vibration at 11 cm⁻¹. That relaxation, and any run in PBEsol with phonons or Berry phases, count in this record's times, but not in its values."]}, "run_times": {"this_property": ["r²SCAN+U finite-difference Γ-point phonons with their ground state (20 atoms, 90 k-points, spin-polarised): 26 min on 16 vCPUs (AMD EPYC).", "r²SCAN+U single point with Berry-phase polarisation, 31 runs (20 atoms, 210 k-points, spin-polarised): 60 s to 2.7 min each on 16 vCPUs (AMD EPYC), summing to 57 min.", "HSE06 single point (20 atoms, 36 k-points, spin-polarised): 17 min on 16 vCPUs (AMD EPYC).", "HSE06 DFPT permittivity and Born charges with their ground state (20 atoms, 36 k-points, further k-points of its own for the field's response, spin-polarised): 13 min on 32 vCPUs (AMD EPYC).", "PBEsol+U single point, 4 runs (20 atoms, spin-polarised): from 12 s (24 k-points, light settings) to 23 s (36 k-points) on 4 vCPUs (AMD EPYC), summing to 72 s.", "PBEsol+U single point, 2 runs (20 atoms, spin-polarised): 30 s (150 k-points) and 35 s (192 k-points) on 16 vCPUs (AMD EPYC).", "PBEsol+U search for the lowest filling of the orbitals, 2 runs (20 atoms, 12 k-points, spin-polarised, light settings): 18 to 51 s each on 4 vCPUs (AMD EPYC).", "PBEsol+U relaxation (20 atoms, 72 k-points, spin-polarised, 9 steps): 47 s on 16 vCPUs (AMD EPYC).", "PBEsol+U single point with band energies, 2 runs (20 atoms, 150 k-points, spin-polarised): 38 s (bands at 96 k-points) and 54 s (bands at 262 k-points) on 16 vCPUs (AMD EPYC).", "PBEsol+U DFPT Γ-point phonons, permittivity and Born charges with their ground state (20 atoms, 150 k-points, 360-point k-mesh for the field's response in a reduced basis, spin-polarised): 90 min on 32 vCPUs (AMD EPYC).", "Together these used 83 vCPU-hours."]}}